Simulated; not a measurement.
{"formula": "YMgPtAg", "space_group": "F-43m", "property": "plasma frequency and Fermi velocity", "method": {"name": "r²SCAN", "program": "The DFT code and BoltzTraP2 26.3.1", "known_error": "In our tests on 28 metals, its plasma frequencies missed the measured ones by 13% in the median and were mostly too high, most of all in the magnets Fe and FeSn, at 1.7 and 2.6 times the measured."}, "notes": ["BoltzTraP2 interpolated the bands from 220 irreducible k-points. The sums over the Fermi surface are at 300 K, without spin–orbit coupling. The plasma frequency is Drude's, unscreened. All electrons are taken to have one mean free path λ, which isn't calculated. Correlations that make electrons heavier are left out."], "values": {"plasma_frequency_eV": 6.16, "rms_fermi_velocity_1e5_m_per_s": 6.89, "resistivity_times_mean_free_path_1e-16_ohm_m2": 9.5}, "structure": {"cell": {"a": 6.808}, "sites": [["Y", "4a", 0, 0, 0], ["Mg", "4b", 0.5, 0.5, 0.5], ["Pt", "4c", 0.25, 0.25, 0.25], ["Ag", "4d", 0.75, 0.75, 0.75]], "relaxed_in": "r²SCAN", "starting_structure": "a calculated one from the Alexandria database"}, "ground_state": {"method": "r²SCAN", "program": "dft", "energy_above_hull_meV_per_atom": 82, "magnetic_order": "none"}, "notes_on_the_results": {"notes": ["On their own k-mesh, these sums have 0.60 states per eV and atom at the Fermi level."]}, "run_times": {"this_property": ["r²SCAN single point with band energies, 5 runs (4 atoms, 8×8×8 k-mesh): from 7 s (bands at 45 k-points) to 17 s (bands at 320 k-points) on 4 vCPUs (AMD EPYC), summing to 58 s.", "BoltzTraP2, band interpolation and Boltzmann transport, 3 runs (4 atoms, 4 bands): from 8 s (104 irreducible k-points) to 11 s (220 irreducible k-points) on 4 vCPUs (AMD EPYC), summing to 28 s.", "Together these used 5.7 vCPU-minutes."]}}